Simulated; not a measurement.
{"formula": "K3CaMg2F9", "space_group": "P-3m1", "property": "Bader charges", "method": {"name": "r²SCAN, with Bader's analysis of the density", "program": "our DFT code", "known_error": "In our tests on over 100 crystals, our DFT code's and VASP's mean charges of an element differed by 0.01 e in the median, and by about 0.3 e at most, in perchlorates, where our DFT code's match a calculation with all the electrons."}, "notes": ["A Bader charge is not an oxidation state: in a salt it's usually smaller, and in an alloy it also counts how the atoms share the space.", "Our own script averages the atoms' charges, and gives any maximum of the density on a bond between two like atoms of a non-metal or metalloid to those atoms.", "The remaining notes are on the crystal's structure and ground state.", "The gap of a halide in r²SCAN is typically 25 to 35% too narrow, by our tests."], "values": {"mean_charges_e": {"K": 0.89, "Ca": 1.65, "Mg": 1.79, "F": -0.88}, "mean_basin_volumes_Å3": {"K": 18.4, "Ca": 10.9, "Mg": 4.4, "F": 14.9}}, "structure": {"cell": {"a": 5.808, "c": 7.172}, "sites": [["K", "1a", 0, 0, 0], ["K", "2d", "1/3", "2/3", 0.326], ["Ca", "1b", 0, 0, 0.5], ["Mg", "2d", "1/3", "2/3", 0.8453], ["F", "3e", 0.5, 0, 0], ["F", "6i", 0.1753, 0.8247, 0.6832]], "relaxed_in": "r²SCAN", "starting_structure": "a calculated one from the Alexandria database"}, "ground_state": {"method": "r²SCAN", "program": "our DFT code", "energy_above_hull_meV_per_atom": 14, "magnetic_order": "none"}, "run_times": {"this_property": ["Our DFT code, r²SCAN single point with Bader charges (15 atoms, 243 k-points): 14 s on 4 vCPUs (Intel Xeon)."]}}